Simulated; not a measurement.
{"film": "amorphous In–Ga–Zn oxide (In:Ga:Zn = 1:3:6)", "defect": "one H in an oxygen vacancy", "method": "Plane-wave PAW DFT in VASP 6.6.1, with the potentials In_d, Ga_d_GW, Zn, O and H, at 450 eV, in a periodic amorphous cell of about 72 metal atoms, made self-consistent at the one k-point (¼, ¼, ¼). Each run begins with a rough one in PBEsol, which in a charged cell gives a BRMIX warning, as it starts from neutral atoms. Every run is a single point at a structure that r²SCAN relaxed in our DFT code, in a cell that a learned potential had quenched. A defect's structure is a minimum from a search about one site. It needn't be the lowest there, nor its charge the stable one. The cell has one defect for about 100 O, and a uniform background cancels any charge. Its O are matched to the perfect film's by the least movement, which also names any vacant site, and a distance from the defect is from the nearest of that site and its H. r²SCAN and LAK are meta-GGAs, and HSE06 is a screened hybrid. A shift is a core electron's binding energy, as XPS sees it, less its element's mean in the perfect cell. An initial-state shift has no hole, and is that of the depth of r²SCAN's 1s level, for the metals too. A shift with the hole comes from the cost in total energy of taking an electron from one atom's O 1s, In 3d, Ga 2p or Zn 2p shell and out of the cell, while the valence electrons relax, without spin, and the atoms and the other core electrons are held. That cost less the 1s level's depth is set against its mean over eight O, or two atoms of that metal, drawn at random from the perfect cell, and the difference is added to the initial-state shift. A defect's cell is aligned with the perfect one on the levels of the half of the atoms that lie furthest from the defect. The atoms described are any hydroxyl's O, the nearest metal to any H on metal and, where electrons are trapped, the nearby metal or pair of metals whose spheres gain most s electrons in r²SCAN. Beside an H, those must also match the metals that hold the electrons in our DFT code. If that leaves no O or no metal, the most changed one is added, which is that within 4 Å whose 1s level the defect moves most, up or down. In, Ga and Zn count as bonded to O within 2.65, 2.35 and 2.5 Å, and to H within 2.45, 2.2 and 2.25, and H to O within 1.3.", "film's_making": "The film is modelled by 8 cubic, periodic and stoichiometric cells of 154 atoms, with no surface and no hydrogen of their own. A learned potential cooled each from a melt, at 10 K/ps from 1,900 to 700 K, at no pressure. r²SCAN relaxed the cells to zero pressure, though a cube keeps a shear stress of about 1 GPa, and aged them: it put a vacancy (neutral, and +2) or a proton at each O, or a hydride beside each metal atom, relaxed, undid that and relaxed again, and kept any form that was over 0.04 eV lower with no O–O or metal–metal bond. A wider search can still find lower ones. A sputtered or ALD film isn't made so, and its structure may differ.", "known_errors": "An initial-state shift can have the wrong sign beside a defect: in our first 450 or so defects, r²SCAN's hole added 0.4 to 1.0 eV at a hydroxyl, and took 0.3 to 1.0 eV from a metal with trapped electrons, 0.2 ± 0.1 from a hydride's metal and 0.1 ± 0.2 from an O beside a vacancy. Beside a charged defect that was alone, with no free carriers, the shifts would be roughly 0.2 eV higher for each positive charge and lower for each negative one, which can be 100% of them, and that isn't added. The few drawn atoms leave the zero of the shifts with a hole unsure by about 0.04 eV, or 8% of a shift of 0.5 eV. In five defects' cells, a cutoff of 600 eV or four k-points moved r²SCAN's shifts by at most 0.01 eV, or 2% of their mean size. Between gases, such shifts were within about 5% of those of PySCF with all electrons, though each metal had only two or three gases. No larger cell was tried, and no second code has repeated a film.", "lab_check": "Against hydroxyls' measured O 1s shifts in eight crystalline hydroxides and oxyhydroxides, r²SCAN's were 14% (0.16 eV) off on average, mostly too small, which passes our bar of 25%. LAK's and HSE06's were 12% off. In amorphous InGaZnO₄, ZnGa₂O₄ and ZnAl₂O₄, seven separations of O 1s from a metal's line, less the same in that metal's own oxide, were 92% (0.23 eV) off in r²SCAN, which misses that bar, though the sources themselves scatter by 0.1 to 0.3 eV. The shifts of metal–metal bonds in GaSe and InSe had the right sign and were 33% too small, but are too few for a test. No shift at a vacancy or a hydride was checked.", "series": "XPS shifts: single H atoms in oxygen vacancies in amorphous In–Ga–Zn oxide (In:Ga:Zn = 1:3:6)", "cell": {"name": "cell 8, site 132", "atoms_with_no_defect": "In7 Ga21 Zn42 O84", "side_Å": 12.48, "film's_density_g/cm³": 5.44}, "charge": "+1", "hydrogen_is": "H on metal", "metals_about_the_vacant_site_in_the_perfect_film": "GaZn3", "atoms_within_4_Å_of_the_defect_or_described_below,_by_their_numbers_in_this_cell,_xyz_in_Å": "the vacant site: 0.23 -0.18 0.13; H 153: 0.00 0.00 0.00; Zn 29: 0.44 1.63 -0.09; Zn 39: -1.52 -0.35 0.64; O 139: 2.79 -0.63 0.20; O 97: -1.34 -2.26 -0.05; Zn 36: -0.68 -1.75 -1.83; O 115: -0.67 1.99 -1.72; O 135: 0.06 2.21 1.81; Zn 48: 2.43 -0.91 -1.62; Ga 14: 2.34 -1.32 1.81; O 136: 0.83 -2.25 2.22; O 83: -3.00 0.18 -0.65; O 124: -1.77 -0.29 2.51; O 99: 2.02 0.81 -2.37; O 117: -0.89 -0.34 -3.12; Zn 32: -2.21 0.92 -2.24; O 127: 1.17 -2.19 -2.38; O 75: 2.22 2.66 -0.13; O 107: 2.26 0.05 3.03; Ga 15: 1.16 1.54 3.11; Zn 63: 0.38 1.29 -3.31; In 2: -0.20 -3.67 1.07", "about_this_form": ["The film doesn't go back once this defect is undone, so its changes include a lasting rearrangement."], "atoms": [{"line": "O 1s of atom 97", "is": "the most changed O within 4 Å", "neighbours_(and_how_many_O_each_metal_has)": "Ga at 1.88 Å (4 O), Zn at 1.97 Å (4 O), Zn at 2.04 Å (3 O), In at 2.13 Å (5 O)", "from_the_defect_Å": 2.62, "in_the_perfect_film": "Ga at 1.87 Å (4 O), Zn at 2.01 Å (4 O), Zn at 2.06 Å (4 O), In at 2.15 Å (5 O)", "moved_from_there_Å": 0.11, "initial-state_shift_in_r²SCAN_eV": 0.87, "of_which_the_change_from_the_perfect_film_eV": 0.18, "shift_with_the_hole_eV": {"r²SCAN": 0.85, "LAK": 0.86, "HSE06": 0.9}}, {"line": "Zn 2p of atom 29", "is": "the nearest metal to an H on metal", "neighbours": "O at 2.01, 2.02 and 2.06 Å; H at 1.69 Å; nearest metal Zn at 2.88 Å", "from_the_defect_Å": 1.69, "in_the_perfect_film": "O at 1.96, 1.97, 2.00 and 2.07 Å; nearest metal Zn at 3.00 Å", "moved_from_there_Å": 0.15, "initial-state_shift_in_r²SCAN_eV": 0.65, "of_which_the_change_from_the_perfect_film_eV": 0.54, "shift_with_the_hole_eV": {"r²SCAN": 0.43, "LAK": 0.47, "HSE06": 0.46}}], "other_atoms_within_4_Å": {"columns": "the atom (and its neighbours), its distance from the defect in Å, its initial-state shift in r²SCAN, and the change in that from the perfect film, in eV", "rows": ["Zn 39 (3 O and 1 H, was 4 O) 1.69 0.53 0.25", "O 139 (GaZn2, was GaZn3) 2.61 -0.06 -0.13", "Zn 36 (4 O) 2.62 0.62 0.24", "O 115 (Zn4) 2.71 -0.17 0.01", "O 135 (InGaZn) 2.85 0.02 -0.01", "Zn 48 (4 O) 2.91 -0.29 0.01", "Ga 14 (4 O) 2.93 -0.25 -0.05", "O 136 (InGaZn) 3.00 -0.23 -0.14", "O 83 (GaZn2) 3.08 0.14 -0.05", "O 124 (Zn3) 3.09 -0.31 -0.15", "O 99 (GaZn2) 3.22 -0.37 -0.14", "O 117 (Zn4) 3.26 0.07 0.06", "Zn 32 (4 O) 3.28 0.01 -0.05", "O 127 (GaZn3) 3.35 0.75 0.15", "O 75 (Ga2Zn2) 3.47 0.58 -0.14", "O 107 (InGa2) 3.55 -0.04 0.07", "Ga 15 (4 O) 3.57 0.18 -0.01", "Zn 63 (4 O) 3.57 -0.28 0.12", "In 2 (5 O) 3.64 0.24 -0.14"]}, "initial-state_shifts_in_r²SCAN_of_the_cell's_83_O": {"mean_change_from_the_perfect_film_of_the_12_within_4_Å_eV": -0.02, "greatest_eV": {"here": 1.2, "at_the_same_sites_in_the_perfect_film": 1.15}, "number_over_+0.8_eV": {"here": 3, "at_the_same_sites_in_the_perfect_film": 1}}, "rough_addition_to_the_shifts_beside_the_defect_if_it_were_alone,_with_no_background_or_free_carriers,_as_a_point_charge_in_the_film's_calculated_static_permittivity_eV": 0.23, "mean_seconds_for_one_hole_on_16_vCPUs,_with_the_last_two_starting_from_r²SCAN's_orbitals": {"the start in PBEsol": 182, "r²SCAN": 222, "LAK": 310, "HSE06": 1998}, "run_times": ["r²SCAN ground state, with core levels and field gradients, in VASP, 2 runs (154 atoms): 460 to 494 s each on 16 vCPUs (AMD EPYC, Intel Xeon).", "single points with a core hole in r²SCAN, then LAK, then HSE06, in VASP, 2 runs (154 atoms): 2,665 to 2,761 s each on 16 vCPUs (AMD EPYC, Intel Xeon).", "LAK ground state, with core levels and field gradients, in VASP (154 atoms): 816 s on 16 vCPUs (AMD EPYC).", "HSE06 ground state, with core levels and field gradients, in VASP (154 atoms): 2,774 s on 16 vCPUs (AMD EPYC)."]}